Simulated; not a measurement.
{"formula": "Cs2LiIr(CN)6", "space_group": "Fm-3m", "property": "effective masses", "method": {"name": "r²SCAN without spin–orbit coupling or phonons, as the bare bands' conductivity masses, averaged over each edge's carriers at 300 K", "program": "The DFT code and BoltzTraP2 26.3.1"}, "notes": ["The distance to the next band is the least at one k-point, among the states within 0.1 eV of the edge.", "Spin–orbit coupling on its heavy atoms can change the masses markedly.", "Coordinates of k are in the reciprocal axes of the conventional cell.", "The remaining notes are on the crystal's structure and ground state.", "The gap in r²SCAN is typically 20 to 30% too narrow, by our tests.", "With spin–orbit coupling a gap in r²SCAN is usually too narrow, so it needn't be nearer the real one than the gap without."], "caution": "Some of these results are doubtful; see the notes after them.", "structure": {"cell": {"a": 10.719}, "sites": [["Cs", "8c", 0.25, 0.25, 0.25], ["Li", "4a", 0, 0, 0], ["Ir", "4b", 0.5, 0.5, 0.5], ["C", "24e", 0.3127, 0, 0], ["N", "24e", 0.2043, 0, 0]], "relaxed_in": "r²SCAN", "starting_structure": "a measured one from the Crystallography Open Database"}, "values": {"electron_mass_mₑ": 3.2, "electron_density_of_states_mass_mₑ": 8.8, "effective_density_of_conduction_states_at_300_K_per_cm3": 6.5e+20, "conduction_bottom_at": "near k = (0.4, 0, 0)", "distance_to_the_next_conduction_band_eV": 0.0, "hole_mass_mₑ": 2.7, "hole_density_of_states_mass_mₑ": 11, "effective_density_of_valence_states_at_300_K_per_cm3": 9.5e+20, "valence_top_at": "X", "distance_to_the_next_valence_band_eV": 0.0}, "ground_state": {"method": "r²SCAN", "program": "dft", "energy_above_hull_meV_per_atom": 14, "magnetic_order": "none"}, "notes_on_the_results": {"notes": ["Two bands meet at the valence top.", "HSE06 puts the conduction bottom at Γ, so the electrons' masses may differ from these."], "on_the_method": {"known_error": "We have no test on bands as narrow as its electrons', whose masses depend strongly on the functional, and whose real carriers often hop as small polarons."}}, "run_times": {"this_property": ["r²SCAN single point with band energies, 3 runs (16 atoms, 3×3×3 k-mesh): from 6 s (bands at 2 k-points) to 17 s (bands at 32 k-points) on 4 vCPUs (AMD EPYC), summing to 36 s.", "r²SCAN single point with band energies, 4 runs (16 atoms, 3×3×3 k-mesh): from 5 s (bands at 96 k-points) to 15 s (bands at 320 k-points) on 16 vCPUs (AMD EPYC), summing to 44 s.", "BoltzTraP2, band interpolation and Boltzmann transport (16 atoms, 9 bands, 270 irreducible k-points): 13 s on 4 vCPUs (Intel Xeon).", "Together these used 15 vCPU-minutes."]}}